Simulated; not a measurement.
{"formula": "NaSi2N3", "space_group": "Cmc2_1", "property": "quasiparticle band gap", "method": {"name": "G₀W₀ from r²SCAN, without phonons or spin–orbit coupling", "program": "dft", "known_error": "In our tests on 44 semiconductors without heavy atoms, none an oxide, G₀W₀ from r²SCAN missed the measured band gap by 0.15 eV on average, and was more often too wide."}, "notes": ["Excitons absorb light below this gap: by some tens of meV in a covalent semiconductor, by up to several tenths of an eV in an oxide, and by 1 to 4 eV where molecular ions or separate groups, such as NO₂⁻ or VO₄³⁻, hold them.", "The DFT code gives the quasiparticle levels, and our own scripts extrapolate them in plane waves and k-points and interpolate them onto a denser mesh of k-points.", "Coordinates of k are in the reciprocal axes of the conventional cell."], "caution": "Some of these results are doubtful; see the notes after them.", "values": {"band_gap_eV": 6.56, "gap_type": "indirect", "valence_top_at": "near k = (0, 0, 0.27)", "conduction_bottom_at": "Γ", "least_direct_gap_eV": 6.64, "least_direct_gap_at": "Γ", "numerical_error_eV": 0.06, "quasiparticle_weight_at_valence_top": 0.8, "quasiparticle_weight_at_conduction_bottom": 0.84, "gap_between_the_same_states_in_r²SCAN_eV": 4.94, "gap_between_the_same_states_with_bare_exchange_eV": 13.2}, "structure": {"cell": {"a": 9.453, "b": 5.489, "c": 4.875}, "sites": [["Na", "4a", 0, 0.1638, 0], ["Si", "8b", 0.1708, 0.3462, 0.4728], ["N", "4a", 0, 0.2735, 0.5152], ["N", "8b", 0.2192, 0.3747, 0.1253]], "relaxed_in": "r²SCAN", "starting_structure": "a calculated one from the Materials Project"}, "ground_state": {"method": "r²SCAN", "program": "dft", "energy_above_hull_meV_per_atom": 0, "band_gap_eV": 4.94, "magnetic_order": "none"}, "notes_on_the_results": {"notes": ["Those differ slightly, which adds to the error of any difference between the runs, and can by itself fail a check.", "On 64 k-points, with the screening and the empty bands cut off at 100 eV, G₀W₀'s gap is an unconverged 6.22 eV. Extrapolating the mesh, from 32 and 64 points, changes that by −0.01 eV. Extrapolating the basis, by runs with harder PAW files and cutoffs of up to 260 eV on a coarser mesh, and by a remainder that is fitted to higher cutoffs in small cells, changes it by +0.35 eV. The numerical error is about ±0.06 eV, mostly from the basis."]}, "run_times": {"this_property": ["G₀W₀@r²SCAN quasiparticle energies with their ground state, 3 runs (12 atoms, 319 bands, 100 eV screening cutoff): from 6 s (2×2×2 k-mesh) to 38 s (64 k-points) on 4 vCPUs (AMD EPYC), summing to 64 s.", "G₀W₀@r²SCAN quasiparticle energies with their ground state, 3 runs (12 atoms, 2×2×2 k-mesh): from 42 s (341 bands, 105 eV screening cutoff) to 7.8 min (1,236 bands, 260 eV screening cutoff) on 4 vCPUs (AMD EPYC), summing to 10 min.", "r²SCAN single point with band energies (12 atoms, 72 k-points, bands at 13 k-points): 9 s on 4 vCPUs (Intel Xeon Platinum 8488C).", "Together these used 46 vCPU-minutes."]}}